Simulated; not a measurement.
{"fragment": "Pt", "formula": "Pt", "covered_by": "Si*, 16 in the cell, or 10.1 a nm²", "face": "PtSi(011)", "about": "Part of a network of reactions for the thermal atomic layer deposition of PtSi on itself. The slab was cut from the crystal at rev-vdW-DF2's lattice (a = 5.657, b = 3.626, c = 5.967 Å), and is 8.2 Å thick, with its lowest 50% of atoms held and Si outermost. In rev-vdW-DF2 it had the lowest surface energy of 37 endings of 9 low-index faces that aren't polar, each in its smallest cell, at chemical potentials midway between those of the film's equilibria with its two neighbouring solids. In rev-vdW-DF2's tests of this slab with Cl, CO and an adatom, a finer k-mesh than the energies' moved an energy of adsorption by up to 0.02 eV (1.4%), and more held layers by 0.11 eV (9.7%), where the percentages are of those energies' mean size.", "method": "Plane-wave PAW DFT in our DFT code. rev-vdW-DF2 made the structures and vibrations, from starts that learned potentials proposed, and r²SCAN+rVV10, optB88-vdW and RPBE are single points on those structures. optB88-vdW is close kin to rev-vdW-DF2, so their agreement shows little. RPBE has no dispersion, so it binds large fragments too weakly, to the slab and to each other. A star marks what is adsorbed. Energies are electronic, with no zero-point energy unless they say so. PET-MAD ran with D3 dispersion. The slab is Pt48Si48, with its lowest 48 atoms held, in a cell of 1.58 nm² by 22.5 Å, with a dipole correction. Its k-mesh is 2×2 shifted for structures and 2×2 shifted for energies, which are extrapolated from a Gaussian smearing of 0.2 eV. Each energy had a search for lower electronic states. rev-vdW-DF2's also tested for a magnet, and the other methods have spin only where it found one. In a bond or a structure the slab's atoms are marked (s) and the layer's (l), and z is from the slab's highest atom under the layer alone. Atoms count as bonded within 1.22 times the sum of their covalent radii plus 0.1 Å, and hollows of different stacking aren't told apart. Wavenumbers are with the slab held still, so by the reduced mass the stretch of a bond to one of its atoms is too low, by up to about half where that atom is much the lighter. The layer is held still too, so the stretch of a heavy atom's bond to one of its light atoms can be several times too low. The layer serves as the surface. Its atoms stay near their places in the lowest arrangement found in which all touch the slab, and none of the slab's moves by over about 1.8 Å. Each energy is taken against that layer alone. Whatever the equation names is added to the whole layer. Whether such a layer would form, or last at a process's temperature, isn't tested here.", "the_layer_alone_in_rev-vdW-DF2": {"copies_by_their_bonds": {"Si to 2 Pt and 1 Si": 7, "Si to 1 Pt and 1 Si": 6, "Si to 1 Pt": 1, "Si to 1 Pt and 2 Si": 1, "Si to 2 Pt": 1}, "contacts_of_bonding_length_between_copies": {"Si–Si": 17}}, "known_errors": ["Against 9 binding energies of H, O and small molecules on Ru, Rh and Ir, derived from measurements, the mean absolute error was 0.33 eV (29% of the mean size) in rev-vdW-DF2, 0.49 (43%) in r²SCAN+rVV10, 0.33 (29%) in optB88-vdW and 0.29 (25%) in RPBE. In rev-vdW-DF2, all of them were too strong. RPBE's error is mostly that of NH₃ and two alkanes, which it binds too weakly or not at all. In rev-vdW-DF2, 7 differences between them of over 0.2 eV (0.61 on average) were 25% off, and 100% had the right sign. So rev-vdW-DF2 missed our pass mark (0.2 eV and 25%, with differences under 50% off and 85% right in sign). Trends between faces are barely tested. No measured case had a halogen, a precursor or a large ligand, or was on Mo or a compound.", "That check is of clean faces. Among spectators only two values were checked, water's binding among O on Ru and CO's barrier to burning among O on Rh (with 0.44 of a layer, against the measured 0.5), and the mean absolute error was 0.18 eV (20% of the mean size) in rev-vdW-DF2, 0.33 (37%) in r²SCAN+rVV10, 0.18 (21%) in optB88-vdW and 0.27 (30%) in RPBE. These are too few for a pass.", "A lower arrangement may exist. A fragment that is no step's reactant has seldom had such a start.", "Of 161 random states and tops on covered faces, a search twice as long from another seed found one lower by over 0.1 eV for 29 (18%), by 1.12 eV at most, and only a higher one for 25. It found one for 1 of the 2 that had none.", "In 14 random cases with no spin in the narrower cells, VASP's r²SCAN+rVV10 gave the saddles' heights over their two ends within 0.008 eV of this program's on average (1.0% of their mean size), and 0.04 eV at worst."], "search": "The learned potential PET-MAD relaxed 32 starts. Another learned potential relaxed the lowest again, with more starts. DFT relaxed 4 of the proposed structures.", "reaction": "Pt(solid) → Pt*", "its_energy_eV": {"covered": {"rev-vdW-DF2": -1.08, "r²SCAN+rVV10": -1.33, "optB88-vdW": -1.11, "RPBE": -1.16, "range": "0.25 eV, 21% of their mean size (0.25 eV without RPBE)", "signs": "agree"}, "clean": {"rev-vdW-DF2": 0.51, "r²SCAN+rVV10": 0.51, "optB88-vdW": 0.49, "RPBE": 0.42}}, "rise_from_the_clean_face_eV": {"rev-vdW-DF2": -1.58, "r²SCAN+rVV10": -1.84, "optB88-vdW": -1.6, "RPBE": -1.57, "range": "0.27 eV, 16% of their mean size (0.26 eV without RPBE)", "signs": "agree"}, "in_rev-vdW-DF2": {"bonded": "Pt to 2 Pt and 4 Si", "bonded_on_the_clean_face": "Pt to 4 Pt and 2 Si", "bonds_to_the_slab_Å": {"Pt1–Si(l)": [2.32, 2.38, 2.4], "Pt1–Si(s)": [2.44], "Pt1–Pt(s)": [2.82, 3.05]}, "bader_charge_e": -1.16, "work_function_eV": {"the_layer_alone": 4.59, "with_it": 4.66}, "wavenumbers_cm-1": "89 130 133", "structure_Å": "Pt1 0.00 0.00 1.09; Pt(s) -0.79 -1.01 -1.67; Pt(s) 0.62 1.64 -1.11; Si(s) -1.65 1.39 -0.05; Si(l) -2.12 -1.05 1.36; Si(l) 2.20 0.82 0.59; Si(l) 1.30 -1.92 1.07"}, "notes_on_the_results": {"doubts": ["Pt* moves an atom of the slab or the layer by 0.99 Å, so it doesn't simply lie on the face as that was cut."]}, "run_times": ["a search for a fragment's layers with the learned potential PET-MAD (124 atoms): 2,722 s on 16 vCPUs (AMD EPYC).", "anneals by molecular dynamics, and relaxations with a learned potential, and not DFT (112 atoms): 115 s on one shared H100.", "relaxations with a learned potential, and not DFT, 2 runs (112 to 113 atoms): 2 to 9 s each on one shared H100.", "rev-vdW-DF2 relaxation of a slab in our DFT code, 9 runs (112 to 113 atoms): 118 to 523 s each on 16 vCPUs (AMD EPYC, Intel Xeon).", "rev-vdW-DF2 single point on a slab in our DFT code, with a search for lower electronic states, 5 runs (112 to 113 atoms): 37 to 399 s each on 16 vCPUs (AMD EPYC).", "a search for a fragment's poses with the learned potential PET-MAD (113 atoms): 132 s on 16 vCPUs (AMD EPYC).", "r²SCAN+rVV10 single point on a slab in our DFT code, with a search for lower electronic states, 2 runs (112 to 113 atoms): 111 to 303 s each on 16 vCPUs (AMD EPYC, Intel Xeon).", "optB88-vdW single point on a slab in our DFT code, with a search for lower electronic states, 2 runs (112 to 113 atoms): 43 to 135 s each on 16 vCPUs (Intel Xeon).", "RPBE single point on a slab in our DFT code, with a search for lower electronic states, 2 runs (112 to 113 atoms): 88 to 119 s each on 16 vCPUs (Intel Xeon).", "rev-vdW-DF2 force constants of an adsorbate by finite differences in our DFT code (113 atoms): 143 s on 16 vCPUs (AMD EPYC)."]}